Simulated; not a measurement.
{"series": "Ions by the loss of F from MF4(NHMe2), in the gas", "what_changes": "the central atom, M", "about": "These values are gathered from the members' own records, and the series may have further members that aren't given here. A pair of members is compared in the methods that have both. The methods disagree on it if two put it in opposite orders, each by more than any stated margin, and it's otherwise too close to tell if one is within that margin. Signs are counted likewise. A percentage is null where the mean size is within the margin. Agreement between methods doesn't show that they're right.", "quantities": [{"quantity": "the threshold at 0 K of dissociative attachment, with the electron on what is lost, in eV"}, {"quantity": "the threshold at 0 K of dissociative ionisation, in eV", "methods_and_checks": ["A threshold is the least energy that an electron has to bring for the parts at rest, with no barrier or resonance calculated, and a negative one means that the step gives out energy. Single points in PySCF, in a triple-zeta basis with diffuse functions (quadruple zeta for CCSD(T)), on ωB97X-D3(BJ) structures, with a shared spin–orbit shift and, unless the value is vertical, zero-point energy. A member may never have been made. Each ion has the lowest form that any start reached. Other isomers weren't searched for, and may lie lower. The check that follows covers only the members that are marked as within it. On 16 measured thresholds of dissociative ionisation (of halomethanes, three hydrides and three carbonyls), ωB97M-V is off by a mean of 0.25 eV (2.1%), which passes the limit of 3% that was set beforehand, as do its trends."], "members": [{"member": "e⁻ + TiF4(NHMe2) → TiF3(NHMe2)⁺ + F + 2 e⁻", "ωB97M-V": 12.23, "PBE0-D3(BJ)": 12.07, "r²SCAN-D4": 12.24, "B2GP-PLYP-D3(BJ)": 12.18}, {"member": "e⁻ + ZrF4(NHMe2) → ZrF3(NHMe2)⁺ + F + 2 e⁻", "ωB97M-V": 12.44, "PBE0-D3(BJ)": 12.24, "r²SCAN-D4": 12.4, "B2GP-PLYP-D3(BJ)": 12.41}, {"member": "e⁻ + HfF4(NHMe2) → HfF3(NHMe2)⁺ + F + 2 e⁻", "ωB97M-V": 12.52, "PBE0-D3(BJ)": 12.33, "r²SCAN-D4": 12.5, "B2GP-PLYP-D3(BJ)": 12.5}, {"member": "e⁻ + SiF4(NHMe2) → SiF3(NHMe2)⁺ + F + 2 e⁻", "ωB97M-V": 11.81, "PBE0-D3(BJ)": 11.68, "r²SCAN-D4": 11.83, "B2GP-PLYP-D3(BJ)": 11.73, "CCSD(T)": 11.85}, {"member": "e⁻ + GeF4(NHMe2) → GeF3(NHMe2)⁺ + F + 2 e⁻", "ωB97M-V": 11.79, "PBE0-D3(BJ)": 11.64, "r²SCAN-D4": 11.84, "B2GP-PLYP-D3(BJ)": 11.73}, {"member": "e⁻ + SnF4(NHMe2) → SnF3(NHMe2)⁺ + F + 2 e⁻", "ωB97M-V": 12.16, "PBE0-D3(BJ)": 12.0, "r²SCAN-D4": 12.21, "B2GP-PLYP-D3(BJ)": 12.1}], "agreement": {"margin": 0.05, "all methods": {"on_each_member's_sign": {"agree": 6, "disagree": 0}, "on_each_pair's_order": {"agree": 13, "disagree": 0, "too_close_to_tell": 2}}, "PBE0-D3(BJ) against ωB97M-V": {"on_each_member's_sign": {"agree": 6, "disagree": 0}, "on_each_pair's_order": {"agree": 14, "disagree": 0, "too_close_to_tell": 1}, "mean_difference": -0.165, "mean_absolute_difference_as_percent_of_the_mean_size": 1.4, "mean_absolute_difference_in_changes_between_members_as_percent_of_their_mean_size": 8.4}, "r²SCAN-D4 against ωB97M-V": {"on_each_member's_sign": {"agree": 6, "disagree": 0}, "on_each_pair's_order": {"agree": 13, "disagree": 0, "too_close_to_tell": 2}, "mean_difference": 0.0117, "mean_absolute_difference_as_percent_of_the_mean_size": 0.3, "mean_absolute_difference_in_changes_between_members_as_percent_of_their_mean_size": 11.9}, "B2GP-PLYP-D3(BJ) against ωB97M-V": {"on_each_member's_sign": {"agree": 6, "disagree": 0}, "on_each_pair's_order": {"agree": 14, "disagree": 0, "too_close_to_tell": 1}, "mean_difference": -0.05, "mean_absolute_difference_as_percent_of_the_mean_size": 0.4, "mean_absolute_difference_in_changes_between_members_as_percent_of_their_mean_size": 7.1}}}, {"quantity": "the threshold at 0 K of dissociative attachment, with the electron on what remains, in eV"}]}